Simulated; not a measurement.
{"formula": "C7H4O3S", "space_group": "P2_1/c", "property": "band gap", "method": {"name": "HSE06, without phonons or spin–orbit coupling, but for the values that name the coupling", "program": "dft", "known_error": "In our tests on crystals of molecules or rare-gas atoms, HSE06's gap was 2 to 4.6 eV narrower than our G₀W₀'s and 3.8 narrower than one measured band gap, though 0.3 above one edge of absorption."}, "values": {"band_gap_eV": 4.24, "gap_type": "direct", "valence_top_at": "Γ", "conduction_bottom_at": "Γ", "least_direct_gap_eV": 4.24, "band_gap_with_spin_orbit_eV": 4.24}, "structure": {"cell": {"a": 3.697, "b": 10.659, "c": 16.322, "beta": 91.99}, "sites": [["C", "4e", 0.0428, 0.1473, 0.4146], ["C", "4e", 0.0478, 0.1642, 0.8302], ["C", "4e", 0.1035, 0.5938, 0.6082], ["C", "4e", 0.1176, 0.209, 0.3431], ["C", "4e", 0.1107, 0.7188, 0.0238], ["C", "4e", 0.1805, 0.653, 0.5351], ["C", "4e", 0.3347, 0.2273, 0.2146], ["H", "4e", 0.101, 0.0486, 0.4235], ["H", "4e", 0.1645, 0.4953, 0.6169], ["H", "4e", 0.3018, 0.6003, 0.4864], ["H", "4e", 0.3148, 0.7153, 0.9171], ["O", "4e", 0.1884, 0.6588, 0.9539], ["O", "4e", 0.2718, 0.1491, 0.2781], ["O", "4e", 0.4825, 0.1888, 0.1542], ["S", "4e", 0.1828, 0.1199, 0.7328]], "relaxed_in": "r²SCAN+rVV10", "starting_structure": "a measured one from the Crystallography Open Database"}, "ground_state": {"method": "r²SCAN+rVV10", "program": "dft", "energy_above_hull_meV_per_atom": 222, "band_gap_eV": 3.41, "magnetic_order": "none"}, "notes_on_the_results": {"notes": ["Spin–orbit coupling doesn't change the gap in r²SCAN on this structure, and so is taken not to change HSE06's."]}, "run_times": {"this_property": ["HSE06 single point with band energies (60 atoms, 10 k-points, bands at 8 k-points): 46 s on 16 vCPUs (Intel Xeon).", "r²SCAN single point, 2 runs (60 atoms): 15 s (20 k-points) and 25 s (60 k-points) on 16 vCPUs (Intel Xeon).", "r²SCAN single point with band energies, 2 runs (60 atoms, 20 k-points): 15 s (bands at 21 k-points) and 30 s (bands at 55 k-points) on 16 vCPUs (Intel Xeon).", "r²SCAN+SOC single point with band energies (60 atoms, 20 k-points, with a search for the band edges over many further k-points): 51 s on 16 vCPUs (Intel Xeon).", "Together these used 49 vCPU-minutes.", "Of these, the runs added for a study of the band edges with spin–orbit coupling (methods run: r²SCAN, r²SCAN+SOC) used 36 vCPU-minutes.", "A calculation may also rest on runs that weren't added for it."]}}